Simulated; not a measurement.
{"material": "amorphous SiO₂/largely crystalline HfO₂ with an oxide layer of 50% Ge and 50% In", "family": "dipole layers between amorphous silica and largely crystalline hafnia", "design": {"dopant": "In", "codopant": "Ge", "share": 50}, "added_cations_1e14_per_cm2": {"Ge": 3.63, "In": 3.63}, "method": "Learned potentials made this structure. NEP89 quenched the two films, and PET-MAD relaxed them, and then, with every mass set to 25 u, melted the middle of the stack at 5000 K, held it at 3200 K for 4.5 ps, cooled it to 1400 K in 9 ps and then to 100 K, and relaxed it. r²SCAN at 500 eV (PAW, Γ point, dipole correction) then relaxed it for up to 12 steps, towards 0.12 eV/Å. Atoms tagged 0 stayed where the potentials put them, and those tagged 2 moved as one body. The undoped stacks' and crystalline oxides' values were calculated beforehand in the DFT code, with the same PAW files. A threshold shift is the vacuum step of a blank, which is the same stack with a layer of HfO₂, less this stack's.", "check_against_measurements": "This method missed its check: for six elements, differences between mean shifts were 0.32 V off, where 0.25 was allowed and predicting no change gives 0.44. That supports a large change's direction, and not its size. The other quantities are unchecked. No measured shift was compared for Ge. No measured shift was compared for In.", "limits": "There is no silicon channel, gate metal or fixed charge, and the layer was put at the interface by hand. The potentials have no explicit long-range electrostatics. PET-MAD's energies favour large dipoles more than r²SCAN's do, so it probably exaggerates differences between layers. The slab's free faces can set its gap. The melt's height is fixed by an assumed volume for each oxide, which the added thickness mostly repeats.", "note": "This is one small glass. Its step scatters from glass to glass by 0.6 to 1.2 V, depending on the layer, so only the mean of many is a prediction. A state's shares are as the DFT code divides it among the atoms, and another division would give other shares.", "zero_of_the_shifts": "The blank only adds HfO₂ to HfO₂, which should shift nothing, yet its vacuum step lies 0.26 ± 0.05 V from that of the stack with no layer, for an unknown cause. So the zero of these shifts is unsure by about that much, and those from the blank were mostly more negative than the measured ones. This layer's mean shift is negative from the blank and positive from the stack with no layer, so the calculation doesn't show which way it moves a threshold.", "threshold_shift_of_all_cells_V": {"mean": -0.031, "standard_error": 0.067, "cells": 126, "mean_from_the_stack_with_no_layer": 0.234}, "r2SCAN": {"vacuum_step_hafnia_less_silica_eV": 0.361, "slab_gap_eV": 2.853, "highest_filled_state_shares": {"O": 0.96, "Si": 0.0, "Hf": 0.04, "Ge": 0.0, "In": 0.0}, "lowest_empty_state_shares": {"O": 0.57, "Si": 0.03, "Hf": 0.09, "Ge": 0.06, "In": 0.25}, "threshold_shift_V": -2.183, "largest_force_left_eV_per_angstrom": 0.076, "dopants": {"Ge": {"effective_coordination_number": 4.13, "oxygen_bond_angstrom": 1.771, "share_of_its_oxygens_on_Si": 0.41, "share_of_its_oxygens_on_Hf": 0.47}, "In": {"effective_coordination_number": 4.6, "oxygen_bond_angstrom": 2.116, "share_of_its_oxygens_on_Si": 0.11, "share_of_its_oxygens_on_Hf": 0.78}}, "Si_O_Si_bridges": 42, "oxygens_on_one_Si": 12, "O_O_bonds": 0}, "structure_from_the_learned_potentials": {"cell_angstrom": [10.5, 10.5, 29.0], "elements": "O O Si O O O O O O Si Si Si Si O O Si O Si O O O Si Si O O Si O O Si O O O O Si O Si Si O O Si O O O O O O O O Si O O O Si O O O O Si Si Si Si O Si Si O O O O O Si O O Hf O O Hf O Hf Hf O O O Hf Hf O O Hf O Hf O Hf O O O Hf O Hf O O O O O Hf O O O O O O O O O O O O O O O O Hf O O Hf Hf O O O Hf O O Hf Hf O O O Hf O O Hf Hf O Hf Hf Hf O Ge Ge O O In In O O O O Ge O O O Ge O O In In O O", "tags": "1100100101001000111011101110101010011110011010010110010101100001001110102121212121212111222222121111122122221112111121111112112222112222122121221111111111111111111111", "positions_angstrom": [[7.68, 3.134, 12.078], [4.555, 8.599, 9.887], [0.344, 5.976, 6.182], [9.718, 9.804, 5.37], [3.56, 2.563, 9.998], [4.152, 6.838, 7.868], [7.251, 0.693, 5.254], [9.484, 4.517, 11.18], [0.529, 8.757, 7.489], [5.627, 9.45, 10.795], [0.458, 9.596, 8.861], [3.5, 6.407, 6.441], [3.649, 5.568, 11.254], [6.832, 5.11, 6.732], [0.654, 3.058, 7.913], [5.507, 4.121, 6.6], [6.746, 10.131, 9.788], [9.687, 8.476, 11.251], [8.784, 7.163, 11.081], [6.113, 8.684, 7.874], [1.123, 2.58, 10.508], [4.938, 3.352, 9.653], [8.367, 5.649, 10.724], [4.323, 5.068, 5.984], [6.901, 6.738, 14.021], [7.986, 6.197, 15.107], [4.507, 6.154, 12.507], [5.189, 3.599, 8.108], [0.281, 2.103, 9.19], [5.562, 2.706, 5.728], [6.949, 5.531, 11.5], [8.28, 10.356, 7.458], [4.888, 0.202, 11.5], [6.818, 10.139, 8.141], [4.544, 0.043, 5.338], [8.786, 0.459, 13.003], [2.544, 2.713, 11.224], [2.664, 1.688, 12.452], [9.702, 9.244, 9.811], [5.759, 1.071, 5.891], [3.595, 9.379, 7.488], [9.71, 1.74, 12.466], [7.988, 5.522, 9.153], [9.48, 6.137, 7.111], [2.778, 4.256, 11.98], [8.721, 3.647, 7.462], [3.735, 7.748, 5.479], [1.773, 9.088, 9.723], [0.486, 8.895, 5.854], [9.304, 2.226, 9.902], [0.617, 7.886, 11.69], [1.92, 6.02, 6.659], [4.563, 8.34, 8.292], [7.269, 0.705, 12.431], [1.916, 9.595, 5.41], [4.635, 4.853, 10.226], [0.292, 7.362, 5.285], [2.075, 8.161, 11.029], [6.486, 2.069, 11.923], [8.717, 0.44, 5.986], [3.476, 9.358, 5.86], [0.119, 4.393, 5.703], [10.071, 3.192, 6.697], [9.14, 2.903, 11.41], [9.642, 1.796, 5.984], [0.574, 0.648, 8.485], [8.893, 0.21, 14.632], [9.524, 6.467, 14.673], [6.066, 2.456, 10.374], [8.234, 5.179, 7.599], [6.226, 8.392, 11.875], [5.866, 0.78, 7.488], [6.574, 5.91, 22.219], [2.503, 6.197, 17.051], [4.826, 7.024, 21.928], [7.741, 0.836, 16.612], [6.573, 4.538, 23.691], [2.471, 1.879, 16.578], [1.327, 3.247, 23.319], [6.51, 0.379, 20.168], [3.076, 4.538, 23.69], [4.837, 2.706, 19.236], [8.326, 8.497, 23.315], [0.081, 10.274, 15.888], [1.328, 9.752, 21.732], [7.859, 4.571, 15.404], [4.763, 4.577, 19.603], [1.449, 0.988, 15.186], [3.074, 5.91, 22.216], [3.075, 9.788, 23.691], [10.076, 0.664, 22.215], [10.075, 4.54, 23.692], [3.076, 2.097, 23.746], [6.576, 7.347, 23.744], [1.736, 9.743, 19.485], [1.327, 4.502, 21.735], [2.845, 4.586, 14.203], [10.075, 5.733, 20.075], [6.467, 10.168, 17.683], [9.956, 3.014, 19.932], [5.173, 4.944, 17.569], [8.324, 4.502, 21.736], [8.326, 3.246, 23.319], [3.547, 3.092, 15.368], [10.076, 2.099, 23.743], [3.075, 7.346, 23.742], [4.826, 1.775, 21.928], [10.076, 7.35, 23.743], [5.233, 2.319, 12.949], [0.023, 5.702, 17.246], [9.584, 1.95, 16.474], [8.324, 9.752, 21.731], [1.223, 0.284, 17.74], [10.138, 0.173, 19.931], [4.535, 5.411, 15.158], [2.889, 0.84, 20.166], [8.325, 7.026, 21.927], [3.025, 5.542, 19.869], [6.398, 5.66, 20.09], [8.15, 9.991, 19.418], [1.151, 7.9, 19.063], [4.046, 0.91, 17.32], [0.801, 6.551, 15.549], [6.575, 0.661, 22.218], [1.037, 8.599, 15.357], [1.19, 2.988, 17.665], [10.075, 9.79, 23.685], [1.327, 8.497, 23.315], [4.825, 9.748, 21.734], [1.327, 1.778, 21.928], [7.069, 6.59, 18.332], [10.232, 1.691, 18.493], [4.826, 4.5, 21.733], [6.576, 2.097, 23.744], [6.576, 9.788, 23.69], [4.826, 8.494, 23.317], [6.513, 2.0, 15.731], [8.325, 1.778, 21.927], [3.075, 0.661, 22.219], [1.285, 6.024, 18.872], [1.325, 7.027, 21.926], [4.698, 0.731, 19.308], [10.075, 5.912, 22.219], [4.826, 3.246, 23.317], [2.973, 8.869, 12.141], [4.155, 0.872, 12.966], [6.19, 6.748, 12.46], [9.242, 9.537, 12.37], [8.118, 4.68, 18.409], [5.7, 3.769, 15.866], [2.87, 8.608, 14.132], [1.039, 4.441, 14.997], [3.607, 9.383, 18.844], [4.104, 7.974, 15.666], [9.221, 9.918, 17.328], [4.237, 6.404, 16.665], [4.013, 10.397, 14.354], [8.19, 1.46, 18.485], [2.648, 6.651, 10.647], [8.933, 4.383, 19.909], [7.885, 8.069, 19.228], [7.65, 6.945, 16.477], [4.692, 9.352, 17.025], [9.793, 3.976, 16.276], [5.218, 7.358, 17.832], [2.254, 6.504, 14.129]]}, "structure_after_r2SCAN": {"cell_angstrom": [10.5, 10.5, 29.0], "elements": "O O Si O O O O O O Si Si Si Si O O Si O Si O O O Si Si O O Si O O Si O O O O Si O Si Si O O Si O O O O O O O O Si O O O Si O O O O Si Si Si Si O Si Si O O O O O Si O O Hf O O Hf O Hf Hf O O O Hf Hf O O Hf O Hf O Hf O O O Hf O Hf O O O O O Hf O O O O O O O O O O O O O O O O Hf O O Hf Hf O O O Hf O O Hf Hf O O O Hf O O Hf Hf O Hf Hf Hf O Ge Ge O O In In O O O O Ge O O O Ge O O In In O O", "tags": "1100100101001000111011101110101010011110011010010110010101100001001110102121212121212111222222121111122122221112111121111112112222112222122121221111111111111111111111", "positions_angstrom": [[7.694, 3.232, 12.07], [4.545, 8.627, 9.875], [0.344, 5.976, 6.182], [9.718, 9.804, 5.37], [3.545, 2.63, 9.98], [4.152, 6.838, 7.868], [7.251, 0.693, 5.254], [9.484, 4.569, 11.129], [0.529, 8.757, 7.489], [5.591, 9.525, 10.775], [0.458, 9.596, 8.861], [3.5, 6.407, 6.441], [3.61, 5.64, 11.199], [6.832, 5.11, 6.732], [0.654, 3.058, 7.913], [5.507, 4.121, 6.6], [6.735, 10.172, 9.773], [9.661, 8.531, 11.248], [8.791, 7.201, 11.068], [6.113, 8.684, 7.874], [1.098, 2.629, 10.487], [4.918, 3.423, 9.651], [8.349, 5.699, 10.713], [4.323, 5.068, 5.984], [6.816, 6.88, 13.978], [7.943, 6.395, 15.048], [4.472, 6.228, 12.436], [5.189, 3.599, 8.108], [0.268, 2.105, 9.184], [5.562, 2.706, 5.728], [6.922, 5.612, 11.476], [8.28, 10.356, 7.458], [4.849, 0.293, 11.436], [6.818, 10.139, 8.141], [4.544, 0.043, 5.338], [8.745, 0.54, 12.943], [2.519, 2.794, 11.196], [2.636, 1.758, 12.404], [9.689, 9.261, 9.79], [5.759, 1.071, 5.891], [3.595, 9.379, 7.488], [9.698, 1.792, 12.399], [7.975, 5.55, 9.14], [9.48, 6.137, 7.111], [2.738, 4.341, 11.919], [8.721, 3.647, 7.462], [3.735, 7.748, 5.479], [1.774, 9.12, 9.705], [0.486, 8.895, 5.854], [9.282, 2.258, 9.863], [0.606, 8.004, 11.712], [1.92, 6.02, 6.659], [4.563, 8.34, 8.292], [7.232, 0.81, 12.38], [1.916, 9.595, 5.41], [4.594, 4.938, 10.162], [0.292, 7.362, 5.285], [2.063, 8.23, 11.035], [6.482, 2.192, 11.907], [8.717, 0.44, 5.986], [3.476, 9.358, 5.86], [0.119, 4.393, 5.703], [10.071, 3.192, 6.697], [9.132, 2.962, 11.366], [9.642, 1.796, 5.984], [0.574, 0.648, 8.485], [8.828, 0.341, 14.561], [9.445, 6.732, 14.545], [6.078, 2.568, 10.359], [8.234, 5.179, 7.599], [6.207, 8.484, 11.851], [5.866, 0.78, 7.488], [6.388, 6.159, 22.088], [2.405, 6.387, 16.945], [4.639, 7.273, 21.797], [7.647, 1.024, 16.471], [6.386, 4.786, 23.56], [2.374, 2.11, 16.532], [1.14, 3.496, 23.188], [6.341, 0.647, 20.021], [2.89, 4.787, 23.559], [4.588, 2.972, 19.097], [8.139, 8.746, 23.184], [0.024, 10.504, 15.849], [1.141, 10.001, 21.602], [7.848, 4.772, 15.326], [4.589, 4.837, 19.504], [1.419, 1.188, 15.122], [2.887, 6.159, 22.086], [2.888, 10.036, 23.56], [9.889, 0.913, 22.084], [9.888, 4.789, 23.561], [2.889, 2.346, 23.615], [6.389, 7.596, 23.613], [1.562, 9.974, 19.4], [1.14, 4.75, 21.604], [2.78, 4.796, 14.144], [9.904, 5.978, 19.934], [6.429, 10.324, 17.528], [9.772, 3.25, 19.828], [5.077, 5.175, 17.475], [8.137, 4.751, 21.605], [8.139, 3.495, 23.188], [3.461, 3.312, 15.318], [9.889, 2.347, 23.612], [2.888, 7.595, 23.611], [4.639, 2.024, 21.798], [9.889, 7.598, 23.612], [5.204, 2.444, 12.885], [-0.093, 5.945, 17.121], [9.513, 2.118, 16.342], [8.137, 10.0, 21.6], [1.118, 0.551, 17.658], [9.981, 0.413, 19.817], [4.457, 5.623, 15.074], [2.676, 1.111, 20.041], [8.138, 7.275, 21.797], [2.864, 5.812, 19.757], [6.252, 5.888, 19.97], [7.982, 10.227, 19.292], [1.003, 8.148, 18.885], [3.957, 1.12, 17.233], [0.709, 6.764, 15.439], [6.388, 0.91, 22.088], [0.963, 8.814, 15.29], [1.028, 3.248, 17.545], [9.888, 10.039, 23.554], [1.14, 8.746, 23.184], [4.638, 9.997, 21.603], [1.14, 2.027, 21.797], [6.96, 6.826, 18.243], [10.078, 1.93, 18.406], [4.64, 4.748, 21.602], [6.389, 2.346, 23.614], [6.389, 10.037, 23.559], [4.639, 8.743, 23.186], [6.454, 2.238, 15.591], [8.138, 2.026, 21.796], [2.888, 0.91, 22.088], [1.132, 6.266, 18.764], [1.138, 7.276, 21.796], [4.499, 0.996, 19.253], [9.888, 6.161, 22.088], [4.64, 3.494, 23.186], [2.986, 8.953, 12.103], [4.148, 0.988, 12.907], [6.146, 6.84, 12.418], [9.168, 9.607, 12.325], [7.972, 4.9, 18.285], [5.638, 3.996, 15.818], [2.801, 8.8, 14.106], [0.959, 4.664, 14.884], [3.458, 9.631, 18.781], [4.037, 8.182, 15.615], [9.148, 10.156, 17.268], [4.144, 6.618, 16.586], [4.016, 10.537, 14.3], [8.05, 1.709, 18.329], [2.592, 6.718, 10.614], [8.754, 4.623, 19.8], [7.767, 8.304, 19.142], [7.572, 7.164, 16.394], [4.588, 9.558, 17.004], [9.763, 4.153, 16.196], [5.103, 7.58, 17.786], [2.196, 6.713, 14.03]]}, "run_times": ["melt and quench of 2 cells with the learned potential PET-MAD, 64 runs (166 atoms): 2,093 to 8,731 s each on 4 vCPUs (AMD EPYC, Intel Xeon).", "r²SCAN relaxation, 128 runs (166 atoms): 123 to 1,197 s each on 16 vCPUs (AMD EPYC, Intel Xeon).", "HSE06 single point, 4 runs (166 atoms): 577 to 977 s each on 16 vCPUs (AMD EPYC, Intel Xeon)."]}